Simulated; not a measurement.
{"formula": "Sc2IrGa3", "space_group": "Fmmm", "property": "orbital make-up of the electronic states", "method": {"name": "r²SCAN, with Löwdin's projections of the states", "program": "our DFT code", "known_error": "In our tests on 61 crystals, our DFT code and VASP agreed within 0.05 eV on a centre and 1 point on a share nine times in ten, but another choice of orbitals often changes a share by 10 to 60% of itself, and typically moves a centre by 0.1 eV, or by 0.3 for an early metal's d and 0.7 for a metal's p."}, "notes": ["Our DFT code projects the states on free atoms' orbitals, made orthogonal by Löwdin's method, and our own script averages over energy, so counts and shares are approximate.", "A shell's centre is the mean energy of the middle 80% of its filled states, over all its element's atoms, and its marks are the means around their 10% and 90% points. Its count includes its share of the bonds, so a formally empty shell has one too.", "Energies are from the Fermi level, and states are counted down to −12 eV, or −17 for Sc 3d, Ga 4s and Ga 4p. A shell may have gaps between its marks, so its centre is a mean and needn't be a level. Weight in a distant band can pull a mark far out, and the centre too.", "Densities of states are of both spins, and are converged to about 5%, except beside narrow peaks and in dips. Those at the Fermi level are averaged over about 0.1 eV, so beside a steep edge they take in its tail.", "The rest of the states lies in shells that aren't named, such as most elements' outer s, or in no orbital, as between the atoms. Most metals' empty p shells aren't projected on, so their neighbours' counts and shares take in part of that weight.", "The d shell of Sc is wide enough to take in part of the neighbours' states, so its weight in the filled states and at the Fermi level can be too high.", "These states are calculated without spin–orbit coupling, which would split Ir 5d."], "structure": {"cell": {"a": 6.353, "b": 8.686, "c": 14.927}, "sites": [["Sc", "8f", 0.25, 0.25, 0.25], ["Sc", "8g", 0.2418, 0, 0], ["Ir", "8i", 0, 0, 0.162], ["Ga", "8i", 0, 0, 0.3305], ["Ga", "16m", 0, 0.2494, 0.4166]], "relaxed_in": "r²SCAN", "starting_structure": "a calculated one from the Alexandria database"}, "values": {"filled_shells": {"Sc 3d": {"electrons_per_atom": 1.8, "centre_eV": -2.34, "lower_mark_eV": -6.1, "upper_mark_eV": -0.4}, "Ir 5d": {"electrons_per_atom": 8.1, "centre_eV": -2.76, "lower_mark_eV": -4.3, "upper_mark_eV": -1.3}, "Ga 4s": {"electrons_per_atom": 1.1, "centre_eV": -7.14, "lower_mark_eV": -9.6, "upper_mark_eV": -2.6}, "Ga 4p": {"electrons_per_atom": 2.4, "centre_eV": -3.42, "lower_mark_eV": -7.6, "upper_mark_eV": -0.9}}, "states_at_the_fermi_level_per_eV_per_atom": 0.41, "mean_states_per_eV_per_atom_in_ranges_from_the_fermi_level": {"−1.5 to 0 eV": 0.48, "−0.3 to 0 eV": 0.35, "0 to 0.3 eV": 0.42, "0 to 1.5 eV": 0.51}, "shares_at_the_fermi_level_percent": {"Sc 3d": 45, "Ga 4p": 31, "Ir 5d": 17, "Ga 4s": 1, "the rest": 6}, "states_at_the_fermi_level_per_eV_per_atom_of_its_element": {"Sc 3d": 0.55, "Ir 5d": 0.41, "Ga 4s": 0.01, "Ga 4p": 0.26}}, "ground_state": {"method": "r²SCAN", "program": "our DFT code", "energy_above_hull_meV_per_atom": 71, "magnetic_order": "none"}, "notes_on_the_results": {"notes": ["Within 1.5 eV of the Fermi level the density of states, per eV and atom and averaged over about 0.1 eV, is highest (0.73) at −1.35 eV. Within 1.5 eV of the Fermi level it is lowest (0.31) at −0.30 eV.", "The remaining notes are on the crystal's structure and ground state.", "Another structure of this formula, one from OQMD in space group P6_3/mmc, lies 46 meV per atom below the crystal."]}, "run_times": {"this_property": ["Our DFT code, r²SCAN single point with density of states (12 atoms, 8×8×8 k-mesh, 14×14×14 k-mesh for the density of states): 52 s on 16 vCPUs (Intel Xeon)."]}}